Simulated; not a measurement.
{"formula": "K3ScPu2O9", "space_group": "P-3m1", "property": "magnetic ground state among collinear orders", "method": {"name": "r²SCAN", "program": "dft", "known_error": "On compounds of Ce, Yb and the actinides in our tests, it told rightly whether a magnet has a net moment or is an antiferromagnet in 29 of 41, and gave moments to 30 of 43 that have no magnetic order."}, "notes": ["The moments are spins alone, and a site's is that within a sphere whose radius is about 0.4 of its atom's shortest bond.", "A label such as O2 counts that element's sites, in the structure's order.", "The values with spin–orbit coupling rest on a further run, with no atom moved and the spins started along c. All the others leave it out. A small change in an actinide's spin doesn't show that the coupling matters little.", "A partly filled 5f shell has several states in r²SCAN, and a calculation can end in one that is up to 0.1 eV per atom above the lowest, with another gap and another ranking of the magnetic orders.", "The moments on plutonium are the spins alone, without the orbital moment, which opposes the spin and is usually as large or larger. The real moments on plutonium, and their order, may be quite different, or they may vanish.", "r²SCAN puts the filled 5f levels of plutonium too high and the empty ones too low, so the real gap may be much wider than r²SCAN's, as it was by 1.5 to 2 eV in our tests of three dioxides.", "With spin–orbit coupling a gap in r²SCAN is usually too narrow, so it needn't be nearer the real one than the gap without."], "caution": "Some of these results are doubtful; see the notes after them.", "values": {"magnetic_order": "antiferromagnetic", "kind_of_order_is_decided_in_this_method": true, "net_moment_μB_per_formula_unit": 0.0, "site_moments_μB": {"Pu": [2.02, -2.02], "O2": [0.07, -0.07]}, "with_spin_orbit": {"sizes_of_spin_moments_μB": {"Pu": 1.83}}, "without_it_on_the_same_k_points": {"sizes_of_spin_moments_μB": {"Pu": 2.02}}, "list_of_orders_from_another_structure_or_filling": [{"order": "the ground state's order (spins opposed in all of the Pu–Pu pairs at 4.23 Å and all at 5.78 Å)", "energy_meV_per_magnetic_atom": -18.2}, {"order": "spins opposed in all of the Pu–Pu pairs at 4.23 Å and none at 5.78 Å", "energy_meV_per_magnetic_atom": -17.4}, {"order": "spins opposed in 1/3 of the Pu–Pu pairs at 4.23 Å and none at 5.78 Å", "energy_meV_per_magnetic_atom": -5.6}, {"order": "spins opposed in 1/3 of the Pu–Pu pairs at 4.23 Å and all at 5.78 Å", "energy_meV_per_magnetic_atom": -3.8}, {"order": "parallel spins", "energy_meV_per_magnetic_atom": 0}]}, "structure": {"cell": {"a": 5.89, "c": 7.208}, "sites": [["K", "1a", 0, 0, 0], ["K", "2d", "1/3", "2/3", 0.3378], ["Sc", "1b", 0, 0, 0.5], ["Pu", "2d", "1/3", "2/3", 0.8257], ["O", "3e", 0.5, 0, 0], ["O", "6i", 0.1697, 0.8303, 0.6695]], "relaxed_in": "r²SCAN", "starting_structure": "a calculated one from the Alexandria database"}, "ground_state": {"method": "r²SCAN", "program": "dft", "energy_above_hull_meV_per_atom": 58}, "notes_on_the_results": {"notes": ["By their coarse meshes of k-points, the list's energies can be several meV off.", "The runs in the list of orders had another structure, spin state or filling of the orbitals than the ground state, so their energies don't measure the coupling of its spins.", "Spins are opposed in all of the Pu–Pu pairs at 4.23 Å and in all at 5.80 Å. The spins form alternating (001) layers, 2.5 to 4.7 Å apart. The pairs that O bridges at over 140° are Pu–O–Pu at 4.23 Å (180°), all opposed.", "This is the lowest state found from 21 collinear starts. The list's distances and energies, per Pu, are from rougher runs with fewer k-points, on one structure close to the final one. With the two compared states relaxed and with the full k-points, this state lies 18.2 meV per Pu below parallel spins. The list leaves out further states, from −0.3 up.", "Parallel spins gain 73 meV per Pu on leaving the crystal's symmetry, under which the electrons share a degenerate level's orbitals equally. That comes from filling some of those orbitals rather than others, together with the distortion, and mostly from the filling if the atoms hardly move. The comparison of the orders allows for it.", "Spin–orbit coupling, which the search of orders leaves out, splits an f shell's levels by itself, so the real crystal may gain nothing by distorting.", "A distortion to a lower symmetry strains the crystal by up to 0.6%, which is averaged out in the structure that is given."]}}